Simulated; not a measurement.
{"material": "amorphous Si₀.₆Mg₀.₄O₀.₉₇N₀.₄₂ on GaN", "family": "amorphous insulators on GaN and silicon carbide", "design": {"channel": "GaN", "host": "Si", "guest": "Mg", "share": 0.4, "nitrogen": 0.3}, "what": "one periodic stack of amorphous Si₀.₆Mg₀.₄O₀.₉₇N₀.₄₂ and GaN(0001), with two interfaces", "formula": "Ga120Mg23H18N146O61Si34", "method": "Quenched from the melt with the learned potential PET-MAD, and partly relaxed in r²SCAN with the channel's inner planes held. The barriers use this stack's line-up, HSE06 edges for the channel, and dielectric-dependent PBE0 edges for the vibrating glass. The channel is two mirrored halves, whose backs are capped with hydrogen and face each other across a gap.", "check_against_measurements": {"summary": "Barriers for holes were compared with 18 photoemission values from three groups, mostly of simple oxides on GaN. A change of insulator within one group's values was 0.63 eV off, against 1.03 eV for predicting no change, but among the metal oxides alone it was hardly better than predicting no change. Barriers for electrons failed the same check (1.6 eV off, no better than no change), and oxynitrides, the interface's own dipole and the other properties are unchecked.", "properties": {"barrier for holes": {"bar": "missed, with an error in a change of 0.63 eV, where 0.5 was allowed and predicting no change gives 1.03", "least_change_taken_as_resolved": "0.65 eV"}}, "failed": {"barrier for electrons": "an error in a change of 1.63 eV, against a bar of 0.50 and 1.60 for predicting no change"}}, "known_limit": "Against 12 measured cases on GaN and SiC, ten of this method's conduction edges were within about 0.8 eV, as often high as low. MgO's was about 3 eV too low, and that of an oxide of Al and Ti 1.5 eV too high. So a change in the barrier for electrons between insulators was no better than predicting none.", "caveats": ["By our own rule, a cell is partly crystallised if its cations' strongest Bragg peak is over half a perfect crystal's. Glassy ones have 0.15 to 0.4 of it, and some lie between.", "The hybrid's gaps of these glasses can miss those of real films by about 2 eV either way. Silica's is 9.9 eV against a measured 8.9 (Afanas'ev and Stesmans, 2000), and MgO's barriers on GaN are 2.3 eV for holes and 0.1 for electrons, against a measured 1.2 and 2.8 (Supardan and colleagues, 2019)."], "against_photoemission": "This very pair wasn't compared. In the check's SiO₂ on GaN, the barrier for holes is within 0.1 eV of the median of 2 series of measurements (whose values span 1.2 eV). Nitrogen moves the valence edge, and this design may miss by another amount.", "quench_ps": 13.8, "partly_crystallised": false, "strongest_bragg_peak_of_the_cations": 0.281, "barriers_ev": {"electrons": 2.521, "holes": 0.53}, "r2scan_gap_at_one_k_point_ev": 1.289, "largest_force_left_ev_angstrom": 0.025, "structure_from_learned_potential": {"lattice_angstrom": [[9.567, 5.524, 0.0], [-9.567, 5.524, 0.0], [0.0, 0.0, 47.011]], "sites_fractional": [["Ga", 0.0034, 0.493, 0.5984], ["Ga", 0.1802, 0.8277, 0.6005], ["Ga", 0.001, 0.9959, 0.5952], ["Ga", 0.1623, 0.3257, 0.5989], ["Ga", 0.3429, 0.6607, 0.5976], ["Ga", 0.328, 0.1602, 0.6001], ["Ga", 0.5018, 0.4958, 0.5938], ["Ga", 0.6706, 0.8314, 0.5911], ["Ga", 0.5035, 0.9967, 0.5946], ["Ga", 0.6672, 0.3312, 0.5947], ["Ga", 0.8363, 0.6612, 0.5975], ["Ga", 0.8343, 0.1683, 0.596], ["N", 0.1726, 0.6611, 0.585], ["N", 0.3345, 0.9966, 0.5843], ["N", 0.1665, 0.1637, 0.5827], ["N", 0.3322, 0.4914, 0.584], ["N", 0.5016, 0.8301, 0.5812], ["N", 0.4963, 0.3265, 0.5834], ["N", 0.6706, 0.661, 0.5816], ["N", 0.8365, 0.0006, 0.5818], ["N", 0.6655, 0.1649, 0.5823], ["N", 0.838, 0.4964, 0.5834], ["N", 0.0077, 0.8274, 0.5862], ["N", 0.0029, 0.331, 0.5821], ["Ga", 0.167, 0.6659, 0.5427], ["Ga", 0.3324, 0.9998, 0.5423], ["Ga", 0.1674, 0.1675, 0.5419], ["Ga", 0.3318, 0.4984, 0.5417], ["Ga", 0.4991, 0.8328, 0.5404], ["Ga", 0.4984, 0.3311, 0.5415], ["Ga", 0.6676, 0.6652, 0.5404], ["Ga", 0.8349, 0.0017, 0.5407], ["Ga", 0.6668, 0.1664, 0.5409], ["Ga", 0.8349, 0.4996, 0.5417], ["Ga", 0.0017, 0.8323, 0.5425], ["Ga", 0.001, 0.3336, 0.5415], ["N", 0.0, 0.5, 0.528], ["N", 0.1667, 0.8333, 0.528], ["N", 0.0, 0.0, 0.528], ["N", 0.1667, 0.3333, 0.528], ["N", 0.3333, 0.6667, 0.528], ["N", 0.3333, 0.1667, 0.528], ["N", 0.5, 0.5, 0.528], ["N", 0.6667, 0.8333, 0.528], ["N", 0.5, 0.0, 0.528], ["N", 0.6667, 0.3333, 0.528], ["N", 0.8333, 0.6667, 0.528], ["N", 0.8333, 0.1667, 0.528], ["Ga", 0.0, 0.5, 0.4863], ["Ga", 0.1667, 0.8333, 0.4863], ["Ga", 0.0, 0.0, 0.4863], ["Ga", 0.1667, 0.3333, 0.4863], ["Ga", 0.3333, 0.6667, 0.4863], ["Ga", 0.3333, 0.1667, 0.4863], ["Ga", 0.5, 0.5, 0.4863], ["Ga", 0.6667, 0.8333, 0.4863], ["Ga", 0.5, 0.0, 0.4863], ["Ga", 0.6667, 0.3333, 0.4863], ["Ga", 0.8333, 0.6667, 0.4863], ["Ga", 0.8333, 0.1667, 0.4863], ["N", 0.1667, 0.6667, 0.4727], ["N", 0.3333, 1.0, 0.4727], ["N", 0.1667, 0.1667, 0.4727], ["N", 0.3333, 0.5, 0.4727], ["N", 0.5, 0.8333, 0.4727], ["N", 0.5, 0.3333, 0.4727], ["N", 0.6667, 0.6667, 0.4727], ["N", 0.8333, 1.0, 0.4727], ["N", 0.6667, 0.1667, 0.4727], ["N", 0.8333, 0.5, 0.4727], ["N", 0.0, 0.8333, 0.4727], ["N", 1.0, 0.3333, 0.4727], ["Ga", 0.1667, 0.6667, 0.4311], ["Ga", 0.3333, 1.0, 0.4311], ["Ga", 0.1667, 0.1667, 0.4311], ["Ga", 0.3333, 0.5, 0.4311], ["Ga", 0.5, 0.8333, 0.4311], ["Ga", 0.5, 0.3333, 0.4311], ["Ga", 0.6667, 0.6667, 0.4311], ["Ga", 0.8333, 1.0, 0.4311], ["Ga", 0.6667, 0.1667, 0.4311], ["Ga", 0.8333, 0.5, 0.4311], ["Ga", 0.0, 0.8333, 0.4311], ["Ga", 1.0, 0.3333, 0.4311], ["N", 0.0, 0.5, 0.4175], ["N", 0.1667, 0.8333, 0.4175], ["N", 0.0, 0.0, 0.4175], ["N", 0.1667, 0.3333, 0.4175], ["N", 0.3333, 0.6667, 0.4175], ["N", 0.3333, 0.1667, 0.4175], ["N", 0.5, 0.5, 0.4175], ["N", 0.6667, 0.8333, 0.4175], ["N", 0.5, 0.0, 0.4175], ["N", 0.6667, 0.3333, 0.4175], ["N", 0.8333, 0.6667, 0.4175], ["N", 0.8333, 0.1667, 0.4175], ["Ga", 0.0, 0.5, 0.3758], ["Ga", 0.1667, 0.8333, 0.3758], ["Ga", 0.0, 0.0, 0.3758], ["Ga", 0.1667, 0.3333, 0.3758], ["Ga", 0.3333, 0.6667, 0.3758], ["Ga", 0.3333, 0.1667, 0.3758], ["Ga", 0.5, 0.5, 0.3758], ["Ga", 0.6667, 0.8333, 0.3758], ["Ga", 0.5, 0.0, 0.3758], ["Ga", 0.6667, 0.3333, 0.3758], ["Ga", 0.8333, 0.6667, 0.3758], ["Ga", 0.8333, 0.1667, 0.3758], ["N", 0.1667, 0.6667, 0.3622], ["N", 0.3333, 1.0, 0.3622], ["N", 0.1667, 0.1667, 0.3622], ["N", 0.3333, 0.5, 0.3622], ["N", 0.5, 0.8333, 0.3622], ["N", 0.5, 0.3333, 0.3622], ["N", 0.6667, 0.6667, 0.3622], ["N", 0.8333, 1.0, 0.3622], ["N", 0.6667, 0.1667, 0.3622], ["N", 0.8333, 0.5, 0.3622], ["N", 0.0, 0.8333, 0.3622], ["N", 1.0, 0.3333, 0.3622], ["H", 0.3333, 1.0, 0.3405], ["H", 0.1667, 0.1667, 0.3405], ["H", 0.3333, 0.5, 0.3405], ["H", 0.5, 0.8333, 0.3405], ["H", 0.6667, 0.6667, 0.3405], ["H", 0.6667, 0.1667, 0.3405], ["H", 0.8333, 0.5, 0.3405], ["H", 0.0, 0.8333, 0.3405], ["H", 1.0, 0.3333, 0.3405], ["Ga", 0.0009, 0.5089, 0.0048], ["Ga", 0.1574, 0.8362, 0.9982], ["Ga", 0.9923, 0.0018, 0.0013], ["Ga", 0.167, 0.3407, 0.0004], ["Ga", 0.3326, 0.6704, 0.9989], ["Ga", 0.334, 0.1743, 0.9998], ["Ga", 0.4976, 0.5047, 0.9967], ["Ga", 0.663, 0.835, 0.0039], ["Ga", 0.5017, 0.0096, 0.001], ["Ga", 0.6674, 0.3421, 0.0026], ["Ga", 0.8323, 0.6765, 0.9982], ["Ga", 0.8346, 0.1746, 0.0017], ["N", 0.1693, 0.6729, 0.0133], ["N", 0.3294, 0.0027, 0.0124], ["N", 0.1629, 0.1719, 0.0138], ["N", 0.3346, 0.5056, 0.0131], ["N", 0.4942, 0.8375, 0.0134], ["N", 0.5015, 0.3429, 0.0135], ["N", 0.6627, 0.6655, 0.014], ["N", 0.828, 0.0066, 0.0151], ["N", 0.6689, 0.1755, 0.0153], ["N", 0.8355, 0.5109, 0.0133], ["N", 0.9945, 0.8371, 0.0152], ["N", 0.0009, 0.3414, 0.0143], ["Ga", 0.1687, 0.6691, 0.0555], ["Ga", 0.3321, 0.0002, 0.0545], ["Ga", 0.1662, 0.1669, 0.0551], ["Ga", 0.3346, 0.5009, 0.0548], ["Ga", 0.4986, 0.8337, 0.0554], ["Ga", 0.4995, 0.335, 0.0551], ["Ga", 0.6661, 0.6649, 0.0552], ["Ga", 0.8336, 0.0008, 0.0561], ["Ga", 0.667, 0.1673, 0.0561], ["Ga", 0.8331, 0.5022, 0.0558], ["Ga", 0.9992, 0.8333, 0.0555], ["Ga", 0.0005, 0.3335, 0.0562], ["N", 0.0, 0.5, 0.0689], ["N", 0.1667, 0.8333, 0.0689], ["N", 0.0, 0.0, 0.0689], ["N", 0.1667, 0.3333, 0.0689], ["N", 0.3333, 0.6667, 0.0689], ["N", 0.3333, 0.1667, 0.0689], ["N", 0.5, 0.5, 0.0689], ["N", 0.6667, 0.8333, 0.0689], ["N", 0.5, 0.0, 0.0689], ["N", 0.6667, 0.3333, 0.0689], ["N", 0.8333, 0.6667, 0.0689], ["N", 0.8333, 0.1667, 0.0689], ["Ga", 0.0, 0.5, 0.1105], ["Ga", 0.1667, 0.8333, 0.1105], ["Ga", 0.0, 0.0, 0.1105], ["Ga", 0.1667, 0.3333, 0.1105], ["Ga", 0.3333, 0.6667, 0.1105], ["Ga", 0.3333, 0.1667, 0.1105], ["Ga", 0.5, 0.5, 0.1105], ["Ga", 0.6667, 0.8333, 0.1105], ["Ga", 0.5, 0.0, 0.1105], ["Ga", 0.6667, 0.3333, 0.1105], ["Ga", 0.8333, 0.6667, 0.1105], ["Ga", 0.8333, 0.1667, 0.1105], ["N", 0.1667, 0.6667, 0.1241], ["N", 0.3333, 1.0, 0.1241], ["N", 0.1667, 0.1667, 0.1241], ["N", 0.3333, 0.5, 0.1241], ["N", 0.5, 0.8333, 0.1241], ["N", 0.5, 0.3333, 0.1241], ["N", 0.6667, 0.6667, 0.1241], ["N", 0.8333, 1.0, 0.1241], ["N", 0.6667, 0.1667, 0.1241], ["N", 0.8333, 0.5, 0.1241], ["N", 0.0, 0.8333, 0.1241], ["N", 1.0, 0.3333, 0.1241], ["Ga", 0.1667, 0.6667, 0.1657], ["Ga", 0.3333, 1.0, 0.1657], ["Ga", 0.1667, 0.1667, 0.1657], ["Ga", 0.3333, 0.5, 0.1657], ["Ga", 0.5, 0.8333, 0.1657], ["Ga", 0.5, 0.3333, 0.1657], ["Ga", 0.6667, 0.6667, 0.1657], ["Ga", 0.8333, 1.0, 0.1657], ["Ga", 0.6667, 0.1667, 0.1657], ["Ga", 0.8333, 0.5, 0.1657], ["Ga", 0.0, 0.8333, 0.1657], ["Ga", 1.0, 0.3333, 0.1657], ["N", 0.0, 0.5, 0.1794], ["N", 0.1667, 0.8333, 0.1794], ["N", 0.0, 0.0, 0.1794], ["N", 0.1667, 0.3333, 0.1794], ["N", 0.3333, 0.6667, 0.1794], ["N", 0.3333, 0.1667, 0.1794], ["N", 0.5, 0.5, 0.1794], ["N", 0.6667, 0.8333, 0.1794], ["N", 0.5, 0.0, 0.1794], ["N", 0.6667, 0.3333, 0.1794], ["N", 0.8333, 0.6667, 0.1794], ["N", 0.8333, 0.1667, 0.1794], ["Ga", 0.0, 0.5, 0.221], ["Ga", 0.1667, 0.8333, 0.221], ["Ga", 0.0, 0.0, 0.221], ["Ga", 0.1667, 0.3333, 0.221], ["Ga", 0.3333, 0.6667, 0.221], ["Ga", 0.3333, 0.1667, 0.221], ["Ga", 0.5, 0.5, 0.221], ["Ga", 0.6667, 0.8333, 0.221], ["Ga", 0.5, 0.0, 0.221], ["Ga", 0.6667, 0.3333, 0.221], ["Ga", 0.8333, 0.6667, 0.221], ["Ga", 0.8333, 0.1667, 0.221], ["N", 0.1667, 0.6667, 0.2346], ["N", 0.3333, 1.0, 0.2346], ["N", 0.1667, 0.1667, 0.2346], ["N", 0.3333, 0.5, 0.2346], ["N", 0.5, 0.8333, 0.2346], ["N", 0.5, 0.3333, 0.2346], ["N", 0.6667, 0.6667, 0.2346], ["N", 0.8333, 1.0, 0.2346], ["N", 0.6667, 0.1667, 0.2346], ["N", 0.8333, 0.5, 0.2346], ["N", 0.0, 0.8333, 0.2346], ["N", 1.0, 0.3333, 0.2346], ["H", 0.3333, 1.0, 0.2563], ["H", 0.1667, 0.1667, 0.2563], ["H", 0.3333, 0.5, 0.2563], ["H", 0.5, 0.8333, 0.2563], ["H", 0.6667, 0.6667, 0.2563], ["H", 0.6667, 0.1667, 0.2563], ["H", 0.8333, 0.5, 0.2563], ["H", 0.0, 0.8333, 0.2563], ["H", 1.0, 0.3333, 0.2563], ["O", 0.9361, 0.4824, 0.8258], ["O", 0.5317, 0.2936, 0.8912], ["N", 0.1316, 0.1389, 0.6843], ["Si", 0.3045, 0.6465, 0.7839], ["Si", 0.5612, 0.6917, 0.6468], ["O", 0.7355, 0.5655, 0.9004], ["Si", 0.1945, 0.9286, 0.7318], ["O", 0.2067, 0.5199, 0.6875], ["O", 0.7155, 0.143, 0.7259], ["Si", 0.774, 0.6543, 0.8161], ["O", 0.0115, 0.4652, 0.6371], ["O", 0.5437, 0.5333, 0.6369], ["O", 0.7808, 0.2091, 0.8224], ["O", 0.2378, 0.8046, 0.6395], ["O", 0.9924, 0.6708, 0.8875], ["O", 0.6312, 0.8303, 0.7301], ["O", 0.5364, 0.065, 0.8742], ["Mg", 0.5583, 0.9585, 0.7045], ["Mg", 0.2345, 0.1479, 0.775], ["Si", 0.3202, 0.6299, 0.8838], ["Si", 0.5354, 0.1912, 0.8006], ["Si", 0.0564, 0.4462, 0.7064], ["O", 0.1645, 0.9623, 0.793], ["O", 0.6228, 0.9533, 0.9179], ["O", 0.4439, 0.4266, 0.8375], ["O", 0.111, 0.2886, 0.8635], ["Mg", 0.1768, 0.7092, 0.6826], ["N", 0.0174, 0.5752, 0.7093], ["Si", 0.1656, 0.3059, 0.8959], ["Mg", 0.1523, 0.1655, 0.9496], ["Si", 0.1542, 0.7734, 0.8752], ["Si", 0.8298, 0.902, 0.8466], ["O", 0.6724, 0.2132, 0.9189], ["Si", 0.5719, 0.4724, 0.7107], ["N", 0.776, 0.0368, 0.785], ["Si", 0.6306, 0.2238, 0.886], ["Si", 0.851, 0.6707, 0.8782], ["O", 0.9886, 0.0064, 0.635], ["Si", 0.7868, 0.1919, 0.7863], ["Si", 0.1342, 0.1388, 0.6484], ["Si", 0.0882, 0.3438, 0.7699], ["O", 0.3245, 0.0324, 0.9205], ["O", 0.0367, 0.9009, 0.9168], ["Si", 0.7874, 0.3528, 0.8369], ["Si", 0.1895, 0.0177, 0.9033], ["Si", 0.7142, 0.7838, 0.7088], ["O", 0.4927, 0.7292, 0.8834], ["Si", 0.0285, 0.0462, 0.7111], ["N", 0.2848, 0.1437, 0.6387], ["O", 0.3063, 0.6432, 0.958], ["O", 0.9896, 0.476, 0.9431], ["N", 0.0931, 0.7866, 0.9613], ["Mg", 0.7922, 0.9931, 0.9447], ["O", 0.6471, 0.4654, 0.6809], ["O", 0.7021, 0.7768, 0.9152], ["Mg", 0.1089, 0.6314, 0.7486], ["Si", 0.9999, 0.3327, 0.9439], ["O", 0.6913, 0.8204, 0.6302], ["O", 0.5157, 0.1146, 0.689], ["O", 0.6611, 0.8229, 0.9651], ["Si", 0.3941, 0.8277, 0.6484], ["Si", 0.0189, 0.8408, 0.7796], ["O", 0.6221, 0.7265, 0.6791], ["O", 0.7382, 0.7778, 0.8232], ["O", 0.346, 0.9935, 0.7476], ["O", 0.6514, 0.2072, 0.7756], ["N", 0.0838, 0.1989, 0.7831], ["O", 0.14, 0.7346, 0.8422], ["N", 0.4278, 0.2531, 0.791], ["Mg", 0.6264, 0.8454, 0.7726], ["Mg", 0.3266, 0.5587, 0.7222], ["O", 0.5497, 0.0587, 0.9634], ["O", 0.0065, 0.264, 0.9124], ["O", 0.6436, 0.3392, 0.6348], ["O", 0.7033, 0.6353, 0.721], ["O", 0.8875, 0.8269, 0.8687], ["Mg", 0.5667, 0.1916, 0.7302], ["O", 0.6403, 0.5439, 0.7976], ["O", 0.51, 0.9817, 0.635], ["Mg", 0.4145, 0.2358, 0.9257], ["N", 0.4129, 0.6902, 0.6365], ["O", 0.3218, 0.6827, 0.7495], ["N", 0.9434, 0.2978, 0.6865], ["O", 0.2682, 0.5697, 0.8532], ["N", 0.1275, 0.2941, 0.6399], ["Si", 0.9341, 0.0502, 0.792], ["O", 0.6944, 0.3446, 0.9629], ["Mg", 0.4393, 0.9497, 0.9089], ["N", 0.9754, 0.9882, 0.9616], ["O", 0.4251, 0.4699, 0.7044], ["Si", 0.5231, 0.3934, 0.812], ["Mg", 0.3066, 0.9065, 0.7891], ["Si", 0.9764, 0.3119, 0.6494], ["Mg", 0.6045, 0.0166, 0.8399], ["Si", 0.6401, 0.8577, 0.8945], ["O", 0.4582, 0.7459, 0.7964], ["O", 0.4746, 0.0314, 0.8114], ["N", 0.4918, 0.5438, 0.9545], ["N", 0.9354, 0.7021, 0.8032], ["O", 0.7437, 0.0143, 0.6847], ["N", 0.8094, 0.6854, 0.9561], ["N", 0.7909, 0.3167, 0.8713], ["O", 0.9335, 0.3298, 0.7776], ["Si", 0.8365, 0.1478, 0.7061], ["Mg", 0.6432, 0.1688, 0.6553], ["O", 0.81, 0.6196, 0.6363], ["N", 0.2615, 0.7416, 0.897], ["N", 0.8428, 0.1981, 0.9598], ["O", 0.1949, 0.8954, 0.6982], ["O", 0.5603, 0.3588, 0.7319], ["Si", 0.0468, 0.6419, 0.8156], ["Mg", 0.5778, 0.456, 0.8697], ["Si", 0.6574, 0.6942, 0.9465], ["N", 0.1716, 0.6797, 0.791], ["N", 0.2124, 0.1866, 0.9067], ["N", 0.7404, 0.9615, 0.8661], ["O", 0.7661, 0.5837, 0.8483], ["Mg", 0.9006, 0.2052, 0.8698], ["Mg", 0.9134, 0.6794, 0.7163], ["Si", 0.9846, 0.8445, 0.9494], ["O", 0.1431, 0.0498, 0.7348], ["O", 0.9146, 0.906, 0.7762], ["Mg", 0.8127, 0.5112, 0.9349], ["O", 0.9461, 0.0279, 0.8273], ["O", 0.1906, 0.9367, 0.8743], ["O", 0.3374, 0.2206, 0.9632], ["N", 0.0552, 0.789, 0.7481], ["Mg", 0.2512, 0.3688, 0.6789], ["O", 0.891, 0.8741, 0.7052], ["Mg", 0.3265, 0.0621, 0.6743], ["Si", 0.6687, 0.488, 0.6475], ["Si", 0.6863, 0.1975, 0.952], ["O", 0.9378, 0.1095, 0.7251], ["Mg", 0.252, 0.4145, 0.8328], ["N", 0.2815, 0.4839, 0.9079], ["Mg", 0.8143, 0.9985, 0.6483], ["Si", 0.3206, 0.5096, 0.9445], ["N", 0.8247, 0.1796, 0.6356], ["N", 0.6282, 0.3265, 0.8254], ["Mg", 0.1595, 0.6768, 0.9374], ["N", 0.1609, 0.36, 0.9592], ["O", 0.2287, 0.4709, 0.7905], ["O", 0.395, 0.8206, 0.6826], ["N", 0.1213, 0.413, 0.7371]]}, "structure_after_r2scan": {"lattice_angstrom": [[9.567, 5.524, 0.0], [-9.567, 5.524, 0.0], [0.0, 0.0, 47.011]], "sites_fractional": [["Ga", 0.0036, 0.4922, 0.5984], ["Ga", 0.1796, 0.8273, 0.6004], ["Ga", 0.0008, 0.9955, 0.5953], ["Ga", 0.1618, 0.3247, 0.599], ["Ga", 0.3425, 0.6605, 0.5976], ["Ga", 0.3275, 0.1595, 0.6003], ["Ga", 0.5016, 0.4956, 0.5941], ["Ga", 0.6702, 0.8308, 0.5915], ["Ga", 0.5034, 0.9964, 0.5949], ["Ga", 0.6671, 0.3308, 0.5951], ["Ga", 0.8358, 0.6605, 0.5975], ["Ga", 0.8342, 0.1679, 0.5961], ["N", 0.1723, 0.6604, 0.5848], ["N", 0.3347, 0.9964, 0.5842], ["N", 0.1663, 0.1632, 0.5827], ["N", 0.3324, 0.4913, 0.584], ["N", 0.5018, 0.8301, 0.5813], ["N", 0.4967, 0.3268, 0.5835], ["N", 0.6702, 0.6607, 0.5816], ["N", 0.8362, 0.9996, 0.5818], ["N", 0.6654, 0.1647, 0.5823], ["N", 0.8381, 0.4958, 0.5834], ["N", 0.0071, 0.8268, 0.5859], ["N", 0.0031, 0.3305, 0.5821], ["Ga", 0.1671, 0.6658, 0.5427], ["Ga", 0.3325, 0.9998, 0.5425], ["Ga", 0.1673, 0.1675, 0.542], ["Ga", 0.3318, 0.4983, 0.5419], ["Ga", 0.4992, 0.833, 0.5406], ["Ga", 0.4984, 0.3312, 0.5418], ["Ga", 0.6676, 0.6653, 0.5406], ["Ga", 0.8348, 0.0016, 0.5409], ["Ga", 0.6667, 0.1664, 0.5411], ["Ga", 0.8348, 0.4995, 0.5419], ["Ga", 0.0017, 0.8322, 0.5427], ["Ga", 0.0011, 0.3335, 0.5416], ["N", 0.0, 0.5, 0.528], ["N", 0.1667, 0.8333, 0.528], ["N", 0.0, 0.0, 0.528], ["N", 0.1667, 0.3333, 0.528], ["N", 0.3333, 0.6667, 0.528], ["N", 0.3333, 0.1667, 0.528], ["N", 0.5, 0.5, 0.528], ["N", 0.6667, 0.8333, 0.528], ["N", 0.5, 0.0, 0.528], ["N", 0.6667, 0.3333, 0.528], ["N", 0.8333, 0.6667, 0.528], ["N", 0.8333, 0.1667, 0.528], ["Ga", 0.0, 0.5, 0.4863], ["Ga", 0.1667, 0.8333, 0.4863], ["Ga", 0.0, 0.0, 0.4863], ["Ga", 0.1667, 0.3333, 0.4863], ["Ga", 0.3333, 0.6667, 0.4863], ["Ga", 0.3333, 0.1667, 0.4863], ["Ga", 0.5, 0.5, 0.4863], ["Ga", 0.6667, 0.8333, 0.4863], ["Ga", 0.5, 0.0, 0.4863], ["Ga", 0.6667, 0.3333, 0.4863], ["Ga", 0.8333, 0.6667, 0.4863], ["Ga", 0.8333, 0.1667, 0.4863], ["N", 0.1667, 0.6667, 0.4727], ["N", 0.3333, 1.0, 0.4727], ["N", 0.1667, 0.1667, 0.4727], ["N", 0.3333, 0.5, 0.4727], ["N", 0.5, 0.8333, 0.4727], ["N", 0.5, 0.3333, 0.4727], ["N", 0.6667, 0.6667, 0.4727], ["N", 0.8333, 1.0, 0.4727], ["N", 0.6667, 0.1667, 0.4727], ["N", 0.8333, 0.5, 0.4727], ["N", 0.0, 0.8333, 0.4727], ["N", 1.0, 0.3333, 0.4727], ["Ga", 0.1667, 0.6667, 0.4311], ["Ga", 0.3333, 1.0, 0.4311], ["Ga", 0.1667, 0.1667, 0.4311], ["Ga", 0.3333, 0.5, 0.4311], ["Ga", 0.5, 0.8333, 0.4311], ["Ga", 0.5, 0.3333, 0.4311], ["Ga", 0.6667, 0.6667, 0.4311], ["Ga", 0.8333, 1.0, 0.4311], ["Ga", 0.6667, 0.1667, 0.4311], ["Ga", 0.8333, 0.5, 0.4311], ["Ga", 0.0, 0.8333, 0.4311], ["Ga", 1.0, 0.3333, 0.4311], ["N", 0.0, 0.5, 0.4175], ["N", 0.1667, 0.8333, 0.4175], ["N", 0.0, 0.0, 0.4175], ["N", 0.1667, 0.3333, 0.4175], ["N", 0.3333, 0.6667, 0.4175], ["N", 0.3333, 0.1667, 0.4175], ["N", 0.5, 0.5, 0.4175], ["N", 0.6667, 0.8333, 0.4175], ["N", 0.5, 0.0, 0.4175], ["N", 0.6667, 0.3333, 0.4175], ["N", 0.8333, 0.6667, 0.4175], ["N", 0.8333, 0.1667, 0.4175], ["Ga", 0.0, 0.5, 0.3758], ["Ga", 0.1667, 0.8333, 0.3758], ["Ga", 0.0, 0.0, 0.3758], ["Ga", 0.1667, 0.3333, 0.3758], ["Ga", 0.3333, 0.6667, 0.3758], ["Ga", 0.3333, 0.1667, 0.3758], ["Ga", 0.5, 0.5, 0.3758], ["Ga", 0.6667, 0.8333, 0.3758], ["Ga", 0.5, 0.0, 0.3758], ["Ga", 0.6667, 0.3333, 0.3758], ["Ga", 0.8333, 0.6667, 0.3758], ["Ga", 0.8333, 0.1667, 0.3758], ["N", 0.1667, 0.6667, 0.3622], ["N", 0.3333, 1.0, 0.3622], ["N", 0.1667, 0.1667, 0.3622], ["N", 0.3333, 0.5, 0.3622], ["N", 0.5, 0.8333, 0.3622], ["N", 0.5, 0.3333, 0.3622], ["N", 0.6667, 0.6667, 0.3622], ["N", 0.8333, 1.0, 0.3622], ["N", 0.6667, 0.1667, 0.3622], ["N", 0.8333, 0.5, 0.3622], ["N", 0.0, 0.8333, 0.3622], ["N", 1.0, 0.3333, 0.3622], ["H", 0.3333, 1.0, 0.3405], ["H", 0.1667, 0.1667, 0.3405], ["H", 0.3333, 0.5, 0.3405], ["H", 0.5, 0.8333, 0.3405], ["H", 0.6667, 0.6667, 0.3405], ["H", 0.6667, 0.1667, 0.3405], ["H", 0.8333, 0.5, 0.3405], ["H", 0.0, 0.8333, 0.3405], ["H", 1.0, 0.3333, 0.3405], ["Ga", 0.0003, 0.5079, 0.0034], ["Ga", 0.1561, 0.8337, 0.998], ["Ga", 0.9918, 0.9997, 0.0011], ["Ga", 0.1663, 0.3388, 0.0003], ["Ga", 0.3316, 0.6684, 0.9986], ["Ga", 0.3334, 0.1732, 0.9994], ["Ga", 0.497, 0.5041, 0.9965], ["Ga", 0.6628, 0.834, 0.0035], ["Ga", 0.501, 0.0084, 0.0006], ["Ga", 0.6667, 0.34, 0.002], ["Ga", 0.8313, 0.6744, 0.9978], ["Ga", 0.834, 0.1728, 0.0016], ["N", 0.1688, 0.6712, 0.0132], ["N", 0.3291, 0.0018, 0.0122], ["N", 0.1627, 0.1704, 0.0138], ["N", 0.3341, 0.5043, 0.0131], ["N", 0.4939, 0.8362, 0.0131], ["N", 0.5013, 0.3418, 0.0132], ["N", 0.6623, 0.6647, 0.0139], ["N", 0.8277, 0.0049, 0.0151], ["N", 0.6684, 0.1742, 0.0152], ["N", 0.8347, 0.509, 0.0131], ["N", 0.9935, 0.8349, 0.0151], ["N", 0.0004, 0.3407, 0.0142], ["Ga", 0.1683, 0.6685, 0.0551], ["Ga", 0.332, 0.0001, 0.0543], ["Ga", 0.1661, 0.1668, 0.0549], ["Ga", 0.3345, 0.5008, 0.0547], ["Ga", 0.4984, 0.8335, 0.0551], ["Ga", 0.4996, 0.335, 0.0548], ["Ga", 0.6661, 0.6648, 0.055], ["Ga", 0.8334, 0.0007, 0.0559], ["Ga", 0.6669, 0.1673, 0.0559], ["Ga", 0.8333, 0.5021, 0.0554], ["Ga", 0.9989, 0.8331, 0.0553], ["Ga", 0.0005, 0.3338, 0.0559], ["N", 0.0, 0.5, 0.0689], ["N", 0.1667, 0.8333, 0.0689], ["N", 0.0, 0.0, 0.0689], ["N", 0.1667, 0.3333, 0.0689], ["N", 0.3333, 0.6667, 0.0689], ["N", 0.3333, 0.1667, 0.0689], ["N", 0.5, 0.5, 0.0689], ["N", 0.6667, 0.8333, 0.0689], ["N", 0.5, 0.0, 0.0689], ["N", 0.6667, 0.3333, 0.0689], ["N", 0.8333, 0.6667, 0.0689], ["N", 0.8333, 0.1667, 0.0689], ["Ga", 0.0, 0.5, 0.1105], ["Ga", 0.1667, 0.8333, 0.1105], ["Ga", 0.0, 0.0, 0.1105], ["Ga", 0.1667, 0.3333, 0.1105], ["Ga", 0.3333, 0.6667, 0.1105], ["Ga", 0.3333, 0.1667, 0.1105], ["Ga", 0.5, 0.5, 0.1105], ["Ga", 0.6667, 0.8333, 0.1105], ["Ga", 0.5, 0.0, 0.1105], ["Ga", 0.6667, 0.3333, 0.1105], ["Ga", 0.8333, 0.6667, 0.1105], ["Ga", 0.8333, 0.1667, 0.1105], ["N", 0.1667, 0.6667, 0.1241], ["N", 0.3333, 1.0, 0.1241], ["N", 0.1667, 0.1667, 0.1241], ["N", 0.3333, 0.5, 0.1241], ["N", 0.5, 0.8333, 0.1241], ["N", 0.5, 0.3333, 0.1241], ["N", 0.6667, 0.6667, 0.1241], ["N", 0.8333, 1.0, 0.1241], ["N", 0.6667, 0.1667, 0.1241], ["N", 0.8333, 0.5, 0.1241], ["N", 0.0, 0.8333, 0.1241], ["N", 1.0, 0.3333, 0.1241], ["Ga", 0.1667, 0.6667, 0.1657], ["Ga", 0.3333, 1.0, 0.1657], ["Ga", 0.1667, 0.1667, 0.1657], ["Ga", 0.3333, 0.5, 0.1657], ["Ga", 0.5, 0.8333, 0.1657], ["Ga", 0.5, 0.3333, 0.1657], ["Ga", 0.6667, 0.6667, 0.1657], ["Ga", 0.8333, 1.0, 0.1657], ["Ga", 0.6667, 0.1667, 0.1657], ["Ga", 0.8333, 0.5, 0.1657], ["Ga", 0.0, 0.8333, 0.1657], ["Ga", 1.0, 0.3333, 0.1657], ["N", 0.0, 0.5, 0.1794], ["N", 0.1667, 0.8333, 0.1794], ["N", 0.0, 0.0, 0.1794], ["N", 0.1667, 0.3333, 0.1794], ["N", 0.3333, 0.6667, 0.1794], ["N", 0.3333, 0.1667, 0.1794], ["N", 0.5, 0.5, 0.1794], ["N", 0.6667, 0.8333, 0.1794], ["N", 0.5, 0.0, 0.1794], ["N", 0.6667, 0.3333, 0.1794], ["N", 0.8333, 0.6667, 0.1794], ["N", 0.8333, 0.1667, 0.1794], ["Ga", 0.0, 0.5, 0.221], ["Ga", 0.1667, 0.8333, 0.221], ["Ga", 0.0, 0.0, 0.221], ["Ga", 0.1667, 0.3333, 0.221], ["Ga", 0.3333, 0.6667, 0.221], ["Ga", 0.3333, 0.1667, 0.221], ["Ga", 0.5, 0.5, 0.221], ["Ga", 0.6667, 0.8333, 0.221], ["Ga", 0.5, 0.0, 0.221], ["Ga", 0.6667, 0.3333, 0.221], ["Ga", 0.8333, 0.6667, 0.221], ["Ga", 0.8333, 0.1667, 0.221], ["N", 0.1667, 0.6667, 0.2346], ["N", 0.3333, 1.0, 0.2346], ["N", 0.1667, 0.1667, 0.2346], ["N", 0.3333, 0.5, 0.2346], ["N", 0.5, 0.8333, 0.2346], ["N", 0.5, 0.3333, 0.2346], ["N", 0.6667, 0.6667, 0.2346], ["N", 0.8333, 1.0, 0.2346], ["N", 0.6667, 0.1667, 0.2346], ["N", 0.8333, 0.5, 0.2346], ["N", 0.0, 0.8333, 0.2346], ["N", 1.0, 0.3333, 0.2346], ["H", 0.3333, 1.0, 0.2563], ["H", 0.1667, 0.1667, 0.2563], ["H", 0.3333, 0.5, 0.2563], ["H", 0.5, 0.8333, 0.2563], ["H", 0.6667, 0.6667, 0.2563], ["H", 0.6667, 0.1667, 0.2563], ["H", 0.8333, 0.5, 0.2563], ["H", 0.0, 0.8333, 0.2563], ["H", 1.0, 0.3333, 0.2563], ["O", 0.9295, 0.4746, 0.8244], ["O", 0.5328, 0.2861, 0.8917], ["N", 0.1274, 0.1362, 0.6842], ["Si", 0.2995, 0.6416, 0.7844], ["Si", 0.5602, 0.6912, 0.647], ["O", 0.7266, 0.5597, 0.8999], ["Si", 0.1906, 0.9253, 0.7315], ["O", 0.2053, 0.5182, 0.6877], ["O", 0.7148, 0.1437, 0.726], ["Si", 0.7692, 0.6487, 0.8156], ["O", 0.0113, 0.4636, 0.6368], ["O", 0.5437, 0.5333, 0.6367], ["O", 0.7743, 0.2012, 0.8217], ["O", 0.2371, 0.8038, 0.6389], ["O", 0.9839, 0.6644, 0.8882], ["O", 0.6258, 0.8271, 0.7299], ["O", 0.5354, 0.0588, 0.8741], ["Mg", 0.5547, 0.9564, 0.705], ["Mg", 0.2278, 0.1434, 0.7756], ["Si", 0.3148, 0.6232, 0.8837], ["Si", 0.5289, 0.1847, 0.8003], ["Si", 0.0547, 0.4444, 0.7064], ["O", 0.1605, 0.9573, 0.7929], ["O", 0.6181, 0.9482, 0.9179], ["O", 0.4396, 0.4195, 0.8371], ["O", 0.106, 0.2833, 0.8633], ["Mg", 0.1738, 0.7077, 0.6827], ["N", 0.0142, 0.5722, 0.7091], ["Si", 0.1607, 0.2998, 0.8956], ["Mg", 0.1507, 0.1613, 0.9488], ["Si", 0.1453, 0.7641, 0.8753], ["Si", 0.8234, 0.8952, 0.8461], ["O", 0.682, 0.2124, 0.9185], ["Si", 0.5708, 0.4715, 0.7109], ["N", 0.7689, 0.0296, 0.7842], ["Si", 0.6322, 0.2173, 0.8858], ["Si", 0.8433, 0.6643, 0.8777], ["O", 0.9888, 0.0055, 0.6347], ["Si", 0.78, 0.1848, 0.7856], ["Si", 0.1342, 0.1376, 0.6485], ["Si", 0.0827, 0.3393, 0.7697], ["O", 0.3207, 0.0259, 0.9199], ["O", 0.0341, 0.8969, 0.9166], ["Si", 0.7825, 0.3458, 0.836], ["Si", 0.186, 0.0122, 0.9027], ["Si", 0.7113, 0.7819, 0.709], ["O", 0.4868, 0.7245, 0.884], ["Si", 0.0252, 0.0433, 0.7111], ["N", 0.2839, 0.1415, 0.6387], ["O", 0.3023, 0.6381, 0.958], ["O", 0.9886, 0.4707, 0.9438], ["N", 0.0891, 0.7804, 0.9613], ["Mg", 0.7922, 0.9901, 0.9434], ["O", 0.647, 0.4674, 0.6809], ["O", 0.7008, 0.7753, 0.915], ["Mg", 0.1065, 0.6282, 0.7486], ["Si", 0.9987, 0.3271, 0.944], ["O", 0.6908, 0.8199, 0.6304], ["O", 0.5137, 0.1128, 0.6892], ["O", 0.6618, 0.822, 0.9648], ["Si", 0.3929, 0.8271, 0.6484], ["Si", 0.0148, 0.8367, 0.7795], ["O", 0.6206, 0.7248, 0.6792], ["O", 0.7327, 0.7715, 0.8227], ["O", 0.3428, 0.9885, 0.747], ["O", 0.6442, 0.2, 0.7752], ["N", 0.0767, 0.1938, 0.783], ["O", 0.1292, 0.7223, 0.8426], ["N", 0.4235, 0.2479, 0.7903], ["Mg", 0.6163, 0.839, 0.7725], ["Mg", 0.3256, 0.5577, 0.7226], ["O", 0.5488, 0.0579, 0.9631], ["O", 0.004, 0.257, 0.9128], ["O", 0.6433, 0.3392, 0.6349], ["O", 0.7007, 0.6342, 0.7212], ["O", 0.8825, 0.8211, 0.8682], ["Mg", 0.5635, 0.1889, 0.7307], ["O", 0.6361, 0.5381, 0.797], ["O", 0.5088, 0.9815, 0.635], ["Mg", 0.4121, 0.2285, 0.9252], ["N", 0.413, 0.6908, 0.6364], ["O", 0.3213, 0.6814, 0.7501], ["N", 0.9425, 0.2959, 0.6863], ["O", 0.2659, 0.564, 0.853], ["N", 0.1268, 0.2925, 0.6397], ["Si", 0.9269, 0.0442, 0.7915], ["O", 0.6934, 0.3413, 0.9625], ["Mg", 0.4329, 0.9411, 0.9077], ["N", 0.9749, 0.9847, 0.9615], ["O", 0.4239, 0.4681, 0.7046], ["Si", 0.5188, 0.3876, 0.8113], ["Mg", 0.3019, 0.901, 0.7883], ["Si", 0.976, 0.3104, 0.6494], ["Mg", 0.5949, 0.0052, 0.8389], ["Si", 0.6355, 0.8532, 0.8943], ["O", 0.4526, 0.7399, 0.7974], ["O", 0.4675, 0.0248, 0.8111], ["N", 0.4901, 0.5428, 0.9545], ["N", 0.9308, 0.6976, 0.8028], ["O", 0.7397, 0.0146, 0.6845], ["N", 0.8074, 0.6825, 0.9558], ["N", 0.7894, 0.3111, 0.8703], ["O", 0.9261, 0.3223, 0.7766], ["Si", 0.8343, 0.1469, 0.7061], ["Mg", 0.6443, 0.167, 0.6563], ["O", 0.8093, 0.6193, 0.6361], ["N", 0.2539, 0.7331, 0.8967], ["N", 0.8421, 0.1936, 0.96], ["O", 0.1906, 0.893, 0.6978], ["O", 0.5632, 0.359, 0.7318], ["Si", 0.0402, 0.6353, 0.8152], ["Mg", 0.5736, 0.4422, 0.8684], ["Si", 0.6556, 0.6921, 0.9461], ["N", 0.1667, 0.6751, 0.791], ["N", 0.2094, 0.1809, 0.906], ["N", 0.734, 0.9542, 0.8657], ["O", 0.7616, 0.5777, 0.8478], ["Mg", 0.895, 0.1956, 0.8668], ["Mg", 0.9088, 0.6735, 0.7168], ["Si", 0.9826, 0.8404, 0.9491], ["O", 0.1402, 0.0471, 0.7346], ["O", 0.9106, 0.9015, 0.7759], ["Mg", 0.8072, 0.5063, 0.9336], ["O", 0.9387, 0.023, 0.827], ["O", 0.1845, 0.9284, 0.8739], ["O", 0.3355, 0.2165, 0.9627], ["N", 0.052, 0.786, 0.7479], ["Mg", 0.2454, 0.3638, 0.6801], ["O", 0.8871, 0.8727, 0.7048], ["Mg", 0.3252, 0.06, 0.6746], ["Si", 0.6684, 0.4881, 0.6476], ["Si", 0.687, 0.1945, 0.9516], ["O", 0.9349, 0.1071, 0.7249], ["Mg", 0.2486, 0.4085, 0.8324], ["N", 0.276, 0.478, 0.9079], ["Mg", 0.8156, 0.997, 0.649], ["Si", 0.3177, 0.5052, 0.9442], ["N", 0.8243, 0.1777, 0.6355], ["N", 0.6222, 0.3194, 0.8252], ["Mg", 0.1555, 0.6708, 0.9372], ["N", 0.1597, 0.3554, 0.9592], ["O", 0.2236, 0.4659, 0.7904], ["O", 0.3923, 0.8202, 0.6824], ["N", 0.1194, 0.4112, 0.7371]]}, "definitions": "The barrier for holes is the channel's valence edge less the insulator's, and that for electrons is the insulator's conduction edge less the channel's. By our own rule, the glass's valence edge passes over one filled level for every 20 anions, which in oxides usually puts it 0.2 to 0.7 eV under the highest, and with nitrogen can put it further. Its conduction edge passes over up to as many empty levels that are spread over fewer than ten atoms.", "run_times": ["r²SCAN and HSE06 on the channel's crystal (4 atoms): 11 s on 16 vCPUs (Intel Xeon).", "melt, quench and vibrations of the glass with PET-MAD, 6 runs (127 atoms): 1,802 to 2,136 s each on 4 vCPUs (AMD EPYC, Intel Xeon).", "r²SCAN relaxation of the glass in the DFT code, 6 runs (127 atoms): 93 to 500 s each on 16 vCPUs (AMD EPYC, Intel Xeon).", "levels of the glass in the DFT code, once with HSE06 and twice with dielectric-dependent PBE0, 6 runs (127 atoms): 211 to 695 s each on 16 vCPUs (AMD EPYC, Intel Xeon).", "melt and quench of the insulator on the channel with PET-MAD, 10 runs (312 atoms): 674 to 1,185 s each on 16 vCPUs (AMD EPYC, Intel Xeon).", "r²SCAN relaxation of the stack in the DFT code, 10 runs (402 atoms): 386 to 932 s each on 16 vCPUs (AMD EPYC, Intel Xeon)."]}